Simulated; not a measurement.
{"formula": "ZnPtTeO6", "space_group": "P-31c", "property": "electric field gradients and quadrupole couplings", "method": {"name": "r²SCAN", "program": "dft", "known_error": "In our tests on 74 crystals, 83 quadrupole couplings of various elements lay typically 10% from the measured ones, and within 25% four times in five, though small ones can be far off."}, "notes": ["The gradients are for atoms at rest. Vzz is the tensor's principal value of largest size. A coupling is the size of eQVzz/h, for the isotope's tabulated quadrupole moment Q (Stone, IAEA, INDC(NDS)-0833, 2021).", "Spin–orbit coupling is left out, which can move the gradients at and beside Pt and Te. In our tests it moved some heavy elements' by next to nothing, and Bi's in Bi₂Se₃ by over half.", "The remaining notes are on the crystal's structure and ground state.", "The gap of an oxide of Zn, Cd, In or tetravalent Sn in r²SCAN is often half the real one."], "structure": {"cell": {"a": 5.136, "c": 8.893}, "sites": [["Zn", "2b", 0, 0, 0], ["Pt", "2c", "1/3", "2/3", 0.25], ["Te", "2d", "2/3", "1/3", 0.25], ["O", "12i", 0.0091, 0.3541, 0.6317]], "relaxed_in": "r²SCAN", "starting_structure": "a calculated one from the Alexandria database"}, "values": {"sites": {"Zn": {"Vzz_1e21_V_per_m2": -0.42, "asymmetry": 0.0, "Vzz_axis": "along c", "isotope": "67Zn", "quadrupole_coupling_size_MHz": 1.25, "highest_NQR_line_MHz": 0.374}, "Pt": {"Vzz_1e21_V_per_m2": null}, "Te": {"Vzz_1e21_V_per_m2": 7.14, "asymmetry": 0.0}, "O": {"Vzz_1e21_V_per_m2": -15.4, "asymmetry": 0.27, "isotope": "17O", "quadrupole_coupling_size_MHz": 9.55, "highest_NQR_line_MHz": 2.83}}}, "ground_state": {"method": "r²SCAN", "program": "dft", "energy_above_hull_meV_per_atom": 9, "magnetic_order": "none"}, "notes_on_the_results": {"notes": ["In 10²¹ V/m², Vzz comes out as −2.58 (asymmetry 0.00) at Pt. That isn't given as a value, since it's what is left of large parts that cancel, on which our codes have disagreed.", "The remaining notes are on the crystal's structure and ground state.", "The crystal lies 9 meV per atom above another structure of this formula, one built by analogy with a form of NiPtTeO₆, in space group P4_2nm."]}, "run_times": {"this_property": ["r²SCAN single point with electric field gradients (18 atoms, 320 k-points): 14 s on 4 vCPUs (AMD EPYC)."]}}